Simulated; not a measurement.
{"formula": "Hf2ZrTiN", "space_group": "P4/mmm", "property": "relaxed structure and formation energy", "method": {"name": "r²SCAN", "program": "dft", "known_error": "On compounds other than oxides and halides in our tests, it missed measured formation enthalpies by 0.06 eV per atom and volumes by 1.6% on average. Its competing phases and elements may have used any of our builds. Put on one zero, their energies agreed within 0.13 meV per atom in nine of ten, but about one magnetic run in fifty ended in another state."}, "notes": ["A learned potential took the relaxation's first steps, and DFT finished it. No distortion of lower symmetry was looked for, except any that an order of spins or orbitals brings, so the crystal may be unstable against one.", "The values with spin–orbit coupling rest on a further run, with no atom moved and the spins started along c. All the others leave it out.", "The hull is built from a list of measured and predicted phases of these elements, in the same method. Most of those were relaxed by a learned potential and then loosely by DFT, which in a few left the potential's cell as it was.", "In our tests the cohesive energies of 22 transition metals missed by 0.4 eV per atom on average, and a compound carries its elements' errors in proportion.", "The states at the Fermi level are averaged over about 0.1 eV.", "Our list of phases has no other structure of this formula, so none was compared.", "r²SCAN can give a metal moments that are too large, or that the real one lacks, and can choose the wrong order."], "values": {"formation_energy_eV_per_atom": -0.777, "energy_above_hull_meV_per_atom": 95, "cohesive_energy_eV_per_atom": 6.35, "band_gap_eV": 0.0, "states_at_fermi_level_per_eV_per_atom": 0.59, "unenhanced_sommerfeld_coefficient_mJ_per_K2_per_mol_of_atoms": 1.38, "density_g_per_cm3": 9.51, "volume_Å3_per_atom": 17.82, "magnetic_order": "antiferromagnetic", "kind_of_order_is_decided_in_this_method": true, "net_moment_μB_per_formula_unit": 0.0, "formation_energy_with_spin_orbit_eV_per_atom": -0.78, "band_gap_with_spin_orbit_eV": 0.0, "states_at_fermi_level_with_spin_orbit_per_eV_per_atom": 0.56, "dimensions_of_bonding": 3, "is_polar": false, "nearest_neighbours_Å": {"Hf–N": 2.21, "Zr–N": 2.27, "Zr–Ti": 3.13}, "neighbours": {"Hf": "2 N at 2.21 Å (180° apart), 4 Hf at 3.13 Å, 4 Zr at 3.17 Å and 4 Ti at 3.17 Å", "Zr": "2 N at 2.27 Å (180° apart), 4 Ti at 3.13 Å and 8 Hf at 3.17 Å", "Ti": "4 Zr at 3.13 Å and 8 Hf at 3.17 Å [cuboctahedron]", "N": "4 Hf at 2.21 Å and 2 Zr at 2.27 Å [NHf₄Zr₂ octahedron]"}, "lowest_mixture_of_other_formulas": [{"formula": "HfTi2N", "space_group": "Cmmm", "share_of_atoms": 0.4, "formation_energy_eV_per_atom": -1.117, "structure_is_from": "OQMD"}, {"formula": "Hf3N", "space_group": "P6_322", "share_of_atoms": 0.3, "formation_energy_eV_per_atom": -1.051, "structure_is_from": "Alexandria"}, {"formula": "HfZr2", "space_group": "P6/mmm", "share_of_atoms": 0.225, "formation_energy_eV_per_atom": -0.03, "structure_is_from": "OQMD"}, {"formula": "Zr2N", "space_group": "P4_2/mnm", "share_of_atoms": 0.075, "formation_energy_eV_per_atom": -1.38, "structure_is_from": "the Materials Project"}], "energy_above_that_mixture_meV_per_atom": 95}, "structure": {"cell": {"a": 4.425, "c": 4.549}, "sites": [["Hf", "2e", 0, 0.5, 0.5], ["Zr", "1a", 0, 0, 0], ["Ti", "1c", 0.5, 0.5, 0], ["N", "1b", 0, 0, 0.5]], "relaxed_in": "r²SCAN", "before_relaxation": {"source": "a calculated one from the Alexandria database", "space_group": "P4/mmm", "cell": {"a": 4.421, "c": 4.571}, "sites": [["Hf", "2e", 0, 0.5, 0.5], ["Zr", "1a", 0, 0, 0], ["Ti", "1c", 0.5, 0.5, 0], ["N", "1b", 0, 0, 0.5]]}}, "notes_on_the_results": {"notes": ["The formation energy is relative to hcp Hf, ω-Zr (lower in r²SCAN than its usual form), ω-Ti (lower in r²SCAN than its usual form) and N₂ molecules."]}, "run_times": {"relaxation_and_ground_state": ["The learned potential PET-MAD, first guess at the structure, which DFT may not use (5 atoms): 9 s on 4 vCPUs (AMD EPYC).", "r²SCAN single point, 16 runs: from 10 s (5 atoms, 360 k-points, light settings) to 77 s (10 atoms, 192 k-points, spin-polarised, light settings) on 4 vCPUs (Intel Xeon), summing to 8.1 min.", "r²SCAN single point (10 atoms, 8×8×8 k-mesh, spin-polarised): 22 s on 16 vCPUs (Intel Xeon).", "r²SCAN relaxation, 2 runs (5 atoms, 400 k-points, spin-polarised, 4 steps): 30 to 36 s each on 4 vCPUs (Intel Xeon).", "r²SCAN relaxation (10 atoms, 8×8×8 k-mesh, spin-polarised, 4 steps): 32 s on 16 vCPUs (Intel Xeon).", "r²SCAN single point with band energies (10 atoms, 8×8×8 k-mesh, bands at 114 k-points, spin-polarised): 27 s on 16 vCPUs (Intel Xeon).", "r²SCAN single point with density of states (10 atoms, 5×5×5 k-mesh, 10×10×10 k-mesh for the density of states, spin-polarised): 15 s on 16 vCPUs (Intel Xeon).", "r²SCAN+SOC single point with density of states (10 atoms, 5×5×5 k-mesh, 10×10×10 k-mesh for the density of states): 82 s on 16 vCPUs (Intel Xeon).", "Together these used 85 vCPU-minutes."]}}